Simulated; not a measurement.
{"material": "amorphous Al₀.₉B₀.₁O₁.₅ on 4H-SiC", "family": "amorphous insulators on GaN and silicon carbide", "design": {"channel": "4H-SiC", "host": "Al", "guest": "B", "share": 0.1, "nitrogen": 0}, "what": "one periodic stack of amorphous Al₀.₉B₀.₁O₁.₅ and 4H-SiC(0001), with two interfaces", "formula": "Al43B5C120H24O84Si120", "method": "Quenched from the melt with the learned potential PET-MAD, and partly relaxed in r²SCAN with the channel's inner planes held. The barriers use this stack's line-up, HSE06 edges for the channel, and dielectric-dependent PBE0 edges for the vibrating glass. The channel is two mirrored halves, whose backs are capped with hydrogen and face each other across a gap.", "check_against_measurements": {"summary": "Barriers for holes were compared with 18 photoemission values from three groups, mostly of simple oxides on GaN. A change of insulator within one group's values was 0.63 eV off, against 1.03 eV for predicting no change, but among the metal oxides alone it was hardly better than predicting no change. Barriers for electrons failed the same check (1.6 eV off, no better than no change), and oxynitrides, the interface's own dipole and the other properties are unchecked.", "properties": {"barrier for holes": {"bar": "missed, with an error in a change of 0.63 eV, where 0.5 was allowed and predicting no change gives 1.03", "least_change_taken_as_resolved": "0.65 eV"}}, "failed": {"barrier for electrons": "an error in a change of 1.63 eV, against a bar of 0.50 and 1.60 for predicting no change"}}, "known_limit": "Against 12 measured cases on GaN and SiC, ten of this method's conduction edges were within about 0.8 eV, as often high as low. MgO's was about 3 eV too low, and that of an oxide of Al and Ti 1.5 eV too high. So a change in the barrier for electrons between insulators was no better than predicting none.", "caveats": ["By our own rule, a cell is partly crystallised if its cations' strongest Bragg peak is over half a perfect crystal's. Glassy ones have 0.15 to 0.4 of it, and some lie between.", "The hybrid's gaps of these glasses can miss those of real films by about 2 eV either way. Silica's is 9.9 eV against a measured 8.9 (Afanas'ev and Stesmans, 2000), and MgO's barriers on GaN are 2.3 eV for holes and 0.1 for electrons, against a measured 1.2 and 2.8 (Supardan and colleagues, 2019)."], "against_photoemission": "This very pair wasn't compared. In the check's Al₂O₃ on 4H-SiC, the insulator's conduction edge over the channel's valence edge is 0.82 eV below one group's measured value, and the barrier for holes is 0.71 eV above one group's measured value. This design may miss by another amount.", "quench_ps": 13.8, "partly_crystallised": false, "strongest_bragg_peak_of_the_cations": 0.206, "barriers_ev": {"electrons": 1.293, "holes": 2.937}, "r2scan_gap_at_one_k_point_ev": 2.632, "largest_force_left_ev_angstrom": 0.094, "structure_from_learned_potential": {"lattice_angstrom": [[9.228, 5.328, 0.0], [-9.228, 5.328, 0.0], [0.0, 0.0, 44.58]], "sites_fractional": [["Si", 0.9997, 0.5022, 0.6139], ["Si", 0.1666, 0.8352, 0.6142], ["Si", 0.9947, 0.9993, 0.6156], ["Si", 0.1674, 0.33, 0.616], ["Si", 0.3307, 0.6644, 0.6144], ["Si", 0.3369, 0.1683, 0.6156], ["Si", 0.4994, 0.503, 0.6153], ["Si", 0.666, 0.8326, 0.6147], ["Si", 0.4982, 0.995, 0.6122], ["Si", 0.6647, 0.3324, 0.6148], ["Si", 0.8322, 0.6671, 0.6141], ["Si", 0.8352, 0.1691, 0.6147], ["C", 0.1661, 0.6669, 0.6], ["C", 0.334, 0.002, 0.6004], ["C", 0.1667, 0.1642, 0.6018], ["C", 0.3312, 0.4977, 0.6011], ["C", 0.4986, 0.8287, 0.6], ["C", 0.5005, 0.336, 0.6011], ["C", 0.6653, 0.6665, 0.6005], ["C", 0.8305, 1.0, 0.6003], ["C", 0.666, 0.1665, 0.601], ["C", 0.8316, 0.4982, 0.6005], ["C", 0.9988, 0.835, 0.6009], ["C", 0.0035, 0.336, 0.6012], ["Si", 0.1665, 0.6664, 0.558], ["Si", 0.3331, 0.0007, 0.5581], ["Si", 0.1666, 0.166, 0.5588], ["Si", 0.3325, 0.4992, 0.5585], ["Si", 0.4998, 0.8321, 0.5579], ["Si", 0.5001, 0.3341, 0.5584], ["Si", 0.6662, 0.6665, 0.5582], ["Si", 0.8327, 0.9997, 0.5583], ["Si", 0.6668, 0.1669, 0.5583], ["Si", 0.8329, 0.4995, 0.5581], ["Si", 0.9997, 0.834, 0.5584], ["Si", 0.0013, 0.334, 0.5585], ["C", 0.1667, 0.5, 0.5442], ["C", 0.3333, 0.8333, 0.5442], ["C", 0.1667, 1.0, 0.5442], ["C", 0.3333, 0.3333, 0.5442], ["C", 0.5, 0.6667, 0.5442], ["C", 0.5, 0.1667, 0.5442], ["C", 0.6667, 0.5, 0.5442], ["C", 0.8333, 0.8333, 0.5442], ["C", 0.6667, 1.0, 0.5442], ["C", 0.8333, 0.3333, 0.5442], ["C", 0.0, 0.6667, 0.5442], ["C", 0.0, 0.1667, 0.5442], ["Si", 0.1667, 0.5, 0.5018], ["Si", 0.3333, 0.8333, 0.5018], ["Si", 0.1667, 1.0, 0.5018], ["Si", 0.3333, 0.3333, 0.5018], ["Si", 0.5, 0.6667, 0.5018], ["Si", 0.5, 0.1667, 0.5018], ["Si", 0.6667, 0.5, 0.5018], ["Si", 0.8333, 0.8333, 0.5018], ["Si", 0.6667, 1.0, 0.5018], ["Si", 0.8333, 0.3333, 0.5018], ["Si", 0.0, 0.6667, 0.5018], ["Si", 0.0, 0.1667, 0.5018], ["C", 0.1667, 0.6667, 0.4876], ["C", 0.3333, 0.0, 0.4876], ["C", 0.1667, 0.1667, 0.4876], ["C", 0.3333, 0.5, 0.4876], ["C", 0.5, 0.8333, 0.4876], ["C", 0.5, 0.3333, 0.4876], ["C", 0.6667, 0.6667, 0.4876], ["C", 0.8333, 0.0, 0.4876], ["C", 0.6667, 0.1667, 0.4876], ["C", 0.8333, 0.5, 0.4876], ["C", 0.0, 0.8333, 0.4876], ["C", 0.0, 0.3333, 0.4876], ["Si", 0.1667, 0.6667, 0.4453], ["Si", 0.3333, 0.0, 0.4453], ["Si", 0.1667, 0.1667, 0.4453], ["Si", 0.3333, 0.5, 0.4453], ["Si", 0.5, 0.8333, 0.4453], ["Si", 0.5, 0.3333, 0.4453], ["Si", 0.6667, 0.6667, 0.4453], ["Si", 0.8333, 0.0, 0.4453], ["Si", 0.6667, 0.1667, 0.4453], ["Si", 0.8333, 0.5, 0.4453], ["Si", 0.0, 0.8333, 0.4453], ["Si", 0.0, 0.3333, 0.4453], ["C", 1.0, 0.5, 0.4313], ["C", 0.1667, 0.8333, 0.4313], ["C", 0.0, 0.0, 0.4313], ["C", 0.1667, 0.3333, 0.4313], ["C", 0.3333, 0.6667, 0.4313], ["C", 0.3333, 0.1667, 0.4313], ["C", 0.5, 0.5, 0.4313], ["C", 0.6667, 0.8333, 0.4313], ["C", 0.5, 1.0, 0.4313], ["C", 0.6667, 0.3333, 0.4313], ["C", 0.8333, 0.6667, 0.4313], ["C", 0.8333, 0.1667, 0.4313], ["Si", 1.0, 0.5, 0.3888], ["Si", 0.1667, 0.8333, 0.3888], ["Si", 0.0, 0.0, 0.3888], ["Si", 0.1667, 0.3333, 0.3888], ["Si", 0.3333, 0.6667, 0.3888], ["Si", 0.3333, 0.1667, 0.3888], ["Si", 0.5, 0.5, 0.3888], ["Si", 0.6667, 0.8333, 0.3888], ["Si", 0.5, 1.0, 0.3888], ["Si", 0.6667, 0.3333, 0.3888], ["Si", 0.8333, 0.6667, 0.3888], ["Si", 0.8333, 0.1667, 0.3888], ["C", 0.1667, 0.6667, 0.3747], ["C", 0.3333, 0.0, 0.3747], ["C", 0.1667, 0.1667, 0.3747], ["C", 0.3333, 0.5, 0.3747], ["C", 0.5, 0.8333, 0.3747], ["C", 0.5, 0.3333, 0.3747], ["C", 0.6667, 0.6667, 0.3747], ["C", 0.8333, 0.0, 0.3747], ["C", 0.6667, 0.1667, 0.3747], ["C", 0.8333, 0.5, 0.3747], ["C", 0.0, 0.8333, 0.3747], ["C", 0.0, 0.3333, 0.3747], ["H", 0.1667, 0.6667, 0.3507], ["H", 0.3333, 0.0, 0.3507], ["H", 0.1667, 0.1667, 0.3507], ["H", 0.3333, 0.5, 0.3507], ["H", 0.5, 0.8333, 0.3507], ["H", 0.5, 0.3333, 0.3507], ["H", 0.6667, 0.6667, 0.3507], ["H", 0.8333, 0.0, 0.3507], ["H", 0.6667, 0.1667, 0.3507], ["H", 0.8333, 0.5, 0.3507], ["H", 0.0, 0.8333, 0.3507], ["H", 0.0, 0.3333, 0.3507], ["Si", 0.0029, 0.5058, 0.9995], ["Si", 0.1721, 0.8403, 0.9999], ["Si", 0.0047, 0.0033, 0.999], ["Si", 0.1658, 0.345, 0.9986], ["Si", 0.3369, 0.6744, 0.0008], ["Si", 0.3376, 0.1775, 0.9992], ["Si", 0.5012, 0.509, 0.9992], ["Si", 0.6686, 0.8385, 0.0018], ["Si", 0.5054, 0.0049, 0.0008], ["Si", 0.6703, 0.3375, 0.9992], ["Si", 0.8289, 0.6726, 0.9975], ["Si", 0.833, 0.1703, 0.0019], ["C", 0.1695, 0.6728, 0.0138], ["C", 0.3372, 0.0074, 0.0133], ["C", 0.1683, 0.1757, 0.0125], ["C", 0.3339, 0.5055, 0.0136], ["C", 0.5017, 0.838, 0.0153], ["C", 0.5042, 0.3421, 0.0131], ["C", 0.6664, 0.6709, 0.0146], ["C", 0.8378, 0.004, 0.0143], ["C", 0.6668, 0.1705, 0.0152], ["C", 0.8363, 0.5075, 0.0125], ["C", 0.002, 0.835, 0.013], ["C", 0.0002, 0.3388, 0.0142], ["Si", 0.1668, 0.6677, 0.0565], ["Si", 0.334, 0.0014, 0.0562], ["Si", 0.1667, 0.1687, 0.0557], ["Si", 0.3335, 0.5006, 0.0563], ["Si", 0.5002, 0.8339, 0.0571], ["Si", 0.5009, 0.3351, 0.0559], ["Si", 0.6666, 0.6669, 0.0565], ["Si", 0.8345, 0.0005, 0.0566], ["Si", 0.6662, 0.1672, 0.0569], ["Si", 0.8339, 0.5017, 0.0556], ["Si", 0.0001, 0.8329, 0.0559], ["Si", 0.0003, 0.3342, 0.0565], ["C", 0.1667, 0.5, 0.0705], ["C", 0.3333, 0.8333, 0.0705], ["C", 0.1667, 1.0, 0.0705], ["C", 0.3333, 0.3333, 0.0705], ["C", 0.5, 0.6667, 0.0705], ["C", 0.5, 0.1667, 0.0705], ["C", 0.6667, 0.5, 0.0705], ["C", 0.8333, 0.8333, 0.0705], ["C", 0.6667, 1.0, 0.0705], ["C", 0.8333, 0.3333, 0.0705], ["C", 0.0, 0.6667, 0.0705], ["C", 0.0, 0.1667, 0.0705], ["Si", 0.1667, 0.5, 0.113], ["Si", 0.3333, 0.8333, 0.113], ["Si", 0.1667, 1.0, 0.113], ["Si", 0.3333, 0.3333, 0.113], ["Si", 0.5, 0.6667, 0.113], ["Si", 0.5, 0.1667, 0.113], ["Si", 0.6667, 0.5, 0.113], ["Si", 0.8333, 0.8333, 0.113], ["Si", 0.6667, 1.0, 0.113], ["Si", 0.8333, 0.3333, 0.113], ["Si", 0.0, 0.6667, 0.113], ["Si", 0.0, 0.1667, 0.113], ["C", 0.1667, 0.6667, 0.1271], ["C", 0.3333, 0.0, 0.1271], ["C", 0.1667, 0.1667, 0.1271], ["C", 0.3333, 0.5, 0.1271], ["C", 0.5, 0.8333, 0.1271], ["C", 0.5, 0.3333, 0.1271], ["C", 0.6667, 0.6667, 0.1271], ["C", 0.8333, 0.0, 0.1271], ["C", 0.6667, 0.1667, 0.1271], ["C", 0.8333, 0.5, 0.1271], ["C", 0.0, 0.8333, 0.1271], ["C", 0.0, 0.3333, 0.1271], ["Si", 0.1667, 0.6667, 0.1695], ["Si", 0.3333, 0.0, 0.1695], ["Si", 0.1667, 0.1667, 0.1695], ["Si", 0.3333, 0.5, 0.1695], ["Si", 0.5, 0.8333, 0.1695], ["Si", 0.5, 0.3333, 0.1695], ["Si", 0.6667, 0.6667, 0.1695], ["Si", 0.8333, 0.0, 0.1695], ["Si", 0.6667, 0.1667, 0.1695], ["Si", 0.8333, 0.5, 0.1695], ["Si", 0.0, 0.8333, 0.1695], ["Si", 0.0, 0.3333, 0.1695], ["C", 1.0, 0.5, 0.1834], ["C", 0.1667, 0.8333, 0.1834], ["C", 0.0, 0.0, 0.1834], ["C", 0.1667, 0.3333, 0.1834], ["C", 0.3333, 0.6667, 0.1834], ["C", 0.3333, 0.1667, 0.1834], ["C", 0.5, 0.5, 0.1834], ["C", 0.6667, 0.8333, 0.1834], ["C", 0.5, 1.0, 0.1834], ["C", 0.6667, 0.3333, 0.1834], ["C", 0.8333, 0.6667, 0.1834], ["C", 0.8333, 0.1667, 0.1834], ["Si", 1.0, 0.5, 0.2259], ["Si", 0.1667, 0.8333, 0.2259], ["Si", 0.0, 0.0, 0.2259], ["Si", 0.1667, 0.3333, 0.2259], ["Si", 0.3333, 0.6667, 0.2259], ["Si", 0.3333, 0.1667, 0.2259], ["Si", 0.5, 0.5, 0.2259], ["Si", 0.6667, 0.8333, 0.2259], ["Si", 0.5, 1.0, 0.2259], ["Si", 0.6667, 0.3333, 0.2259], ["Si", 0.8333, 0.6667, 0.2259], ["Si", 0.8333, 0.1667, 0.2259], ["C", 0.1667, 0.6667, 0.2401], ["C", 0.3333, 0.0, 0.2401], ["C", 0.1667, 0.1667, 0.2401], ["C", 0.3333, 0.5, 0.2401], ["C", 0.5, 0.8333, 0.2401], ["C", 0.5, 0.3333, 0.2401], ["C", 0.6667, 0.6667, 0.2401], ["C", 0.8333, 0.0, 0.2401], ["C", 0.6667, 0.1667, 0.2401], ["C", 0.8333, 0.5, 0.2401], ["C", 0.0, 0.8333, 0.2401], ["C", 0.0, 0.3333, 0.2401], ["H", 0.1667, 0.6667, 0.2641], ["H", 0.3333, 0.0, 0.2641], ["H", 0.1667, 0.1667, 0.2641], ["H", 0.3333, 0.5, 0.2641], ["H", 0.5, 0.8333, 0.2641], ["H", 0.5, 0.3333, 0.2641], ["H", 0.6667, 0.6667, 0.2641], ["H", 0.8333, 0.0, 0.2641], ["H", 0.6667, 0.1667, 0.2641], ["H", 0.8333, 0.5, 0.2641], ["H", 0.0, 0.8333, 0.2641], ["H", 0.0, 0.3333, 0.2641], ["O", 0.4114, 0.6768, 0.8646], ["O", 0.1961, 0.8529, 0.9612], ["O", 0.6802, 0.7363, 0.844], ["O", 0.8811, 0.6566, 0.8593], ["O", 0.2537, 0.1931, 0.8028], ["O", 0.3492, 0.4961, 0.699], ["O", 0.1957, 0.0646, 0.9137], ["Al", 0.2822, 0.755, 0.7836], ["Al", 0.6592, 0.6916, 0.9408], ["O", 0.914, 0.3099, 0.7658], ["Al", 0.0443, 0.4018, 0.889], ["O", 0.6359, 0.9098, 0.8743], ["Al", 0.351, 0.5428, 0.937], ["O", 0.7915, 0.459, 0.911], ["O", 0.1779, 0.5493, 0.7413], ["O", 0.8537, 0.1848, 0.6503], ["Al", 0.5878, 0.4418, 0.8266], ["O", 0.5054, 0.6947, 0.9192], ["O", 0.8773, 0.0439, 0.6998], ["Al", 0.7665, 0.6567, 0.7885], ["Al", 0.569, 0.7172, 0.8117], ["Al", 0.5047, 0.9865, 0.7247], ["Al", 0.506, 0.1969, 0.6799], ["Al", 0.021, 0.0202, 0.7244], ["O", 0.6624, 0.8225, 0.6518], ["O", 0.8176, 0.165, 0.9658], ["O", 0.6704, 0.3743, 0.8568], ["Al", 0.0981, 0.4383, 0.7738], ["O", 0.96, 0.3362, 0.9247], ["O", 0.1541, 0.6927, 0.7038], ["O", 0.6692, 0.3398, 0.6526], ["O", 0.6754, 0.7118, 0.6999], ["O", 0.0158, 0.3061, 0.7067], ["O", 0.1727, 0.8274, 0.65], ["Al", 0.6137, 0.9543, 0.7751], ["Al", 0.621, 0.1985, 0.8322], ["Al", 0.3532, 0.8447, 0.9448], ["Al", 0.8716, 0.8024, 0.8436], ["Al", 0.1205, 0.017, 0.8776], ["O", 0.1978, 0.1997, 0.8639], ["O", 0.189, 0.3444, 0.762], ["O", 0.0276, 0.7934, 0.9097], ["B", 0.1494, 0.6578, 0.732], ["O", 0.2744, 0.7894, 0.8488], ["O", 0.4929, 0.2569, 0.9058], ["Al", 0.0518, 0.8314, 0.7746], ["Al", 0.196, 0.3942, 0.7227], ["O", 0.4967, 0.5335, 0.9621], ["Al", 0.8724, 0.1722, 0.7327], ["O", 0.804, 0.6826, 0.9616], ["O", 0.6809, 0.1422, 0.9176], ["O", 0.6584, 0.0866, 0.8038], ["O", 0.5096, 0.9845, 0.9635], ["Al", 0.4492, 0.8684, 0.8705], ["Al", 0.5057, 0.6651, 0.6807], ["Al", 0.1084, 0.1609, 0.7783], ["O", 0.4991, 0.2546, 0.8136], ["O", 0.4331, 0.879, 0.7597], ["O", 0.019, 0.9914, 0.9632], ["O", 0.1567, 0.9286, 0.8499], ["B", 0.0793, 0.4381, 0.9432], ["O", 0.4828, 0.5071, 0.6524], ["O", 0.1455, 0.5607, 0.8039], ["O", 0.9977, 0.5235, 0.6518], ["Al", 0.8145, 0.6794, 0.7171], ["O", 0.6732, 0.6222, 0.9025], ["Al", 0.5826, 0.7108, 0.8812], ["O", 0.4881, 0.9754, 0.6482], ["O", 0.9243, 0.8125, 0.8056], ["O", 0.3372, 0.6857, 0.9632], ["Al", 0.9343, 0.6233, 0.8949], ["O", 0.1365, 0.732, 0.7563], ["Al", 0.8472, 0.2169, 0.8], ["O", 0.6828, 0.0651, 0.7423], ["Al", 0.6296, 0.4393, 0.8916], ["Al", 0.8247, 0.5055, 0.6679], ["Al", 0.3498, 0.349, 0.6761], ["O", 0.9531, 0.089, 0.7535], ["O", 0.5181, 0.067, 0.8605], ["O", 0.1703, 0.3869, 0.9616], ["O", 0.5038, 0.8576, 0.6941], ["O", 0.573, 0.5613, 0.7985], ["O", 0.3986, 0.9142, 0.9075], ["Al", 0.0884, 0.9147, 0.939], ["Al", 0.8219, 0.8729, 0.6786], ["O", 0.3193, 0.6598, 0.6516], ["Al", 0.346, 0.1807, 0.7277], ["O", 0.0007, 0.1928, 0.8093], ["O", 0.9491, 0.8547, 0.7039], ["O", 0.2047, 0.8521, 0.8035], ["O", 0.0165, 0.5028, 0.9627], ["Al", 0.7891, 0.3185, 0.936], ["O", 0.4926, 0.4565, 0.8595], ["O", 0.6784, 0.8413, 0.7851], ["O", 0.9399, 0.2122, 0.873], ["O", 0.7731, 0.5196, 0.8097], ["O", 0.8266, 0.6567, 0.6503], ["O", 0.3426, 0.1873, 0.9632], ["O", 0.1231, 0.0036, 0.7566], ["O", 0.6127, 0.109, 0.6892], ["O", 0.972, 0.0035, 0.652], ["Al", 0.3197, 0.3831, 0.8734], ["O", 0.8164, 0.5275, 0.7049], ["O", 0.4183, 0.2267, 0.7632], ["O", 0.9379, 0.966, 0.865], ["O", 0.1935, 0.1954, 0.7112], ["O", 0.4035, 0.7165, 0.8075], ["O", 0.3623, 0.1899, 0.6525], ["O", 0.6787, 0.3308, 0.9635], ["Al", 0.7072, 0.0125, 0.9434], ["O", 0.6648, 0.8429, 0.965], ["Al", 0.8204, 0.0254, 0.8841], ["Al", 0.8575, 0.4875, 0.842], ["Al", 0.3393, 0.233, 0.9268], ["B", 0.3838, 0.2193, 0.7923], ["O", 0.3892, 0.0546, 0.7123], ["Al", 0.9879, 0.1888, 0.6736], ["Al", 0.1716, 0.6798, 0.6665], ["O", 0.9995, 0.5213, 0.871], ["O", 0.825, 0.3149, 0.8281], ["B", 0.5454, 0.9756, 0.6753], ["O", 0.3314, 0.3858, 0.913], ["O", 0.8084, 0.9659, 0.9199], ["O", 0.1685, 0.3087, 0.6537], ["O", 0.4678, 0.3167, 0.7005], ["Al", 0.5226, 0.1083, 0.8995], ["Al", 0.0663, 0.2269, 0.8459], ["O", 0.1838, 0.5245, 0.9189], ["Al", 0.2668, 0.6161, 0.8374], ["O", 0.8644, 0.7056, 0.7554], ["O", 0.1863, 0.4261, 0.8564], ["B", 0.2108, 0.8604, 0.8346]]}, "structure_after_r2scan": {"lattice_angstrom": [[9.228, 5.328, 0.0], [-9.228, 5.328, 0.0], [0.0, 0.0, 44.58]], "sites_fractional": [["Si", 0.9993, 0.4998, 0.6139], ["Si", 0.1663, 0.8328, 0.6147], ["Si", 0.9946, 0.9969, 0.6156], ["Si", 0.1668, 0.3272, 0.6162], ["Si", 0.3305, 0.6622, 0.6146], ["Si", 0.3362, 0.1661, 0.6153], ["Si", 0.4992, 0.501, 0.615], ["Si", 0.6661, 0.8307, 0.6148], ["Si", 0.4976, 0.994, 0.6128], ["Si", 0.6641, 0.3299, 0.6145], ["Si", 0.8317, 0.665, 0.6142], ["Si", 0.8351, 0.1669, 0.6149], ["C", 0.166, 0.6651, 0.6002], ["C", 0.3333, 0.9997, 0.6006], ["C", 0.1661, 0.1621, 0.6017], ["C", 0.3309, 0.496, 0.6012], ["C", 0.4984, 0.828, 0.6006], ["C", 0.5002, 0.3342, 0.6009], ["C", 0.6654, 0.665, 0.6005], ["C", 0.8306, 0.9983, 0.6004], ["C", 0.6657, 0.1642, 0.6011], ["C", 0.8313, 0.4965, 0.6005], ["C", 0.9988, 0.8328, 0.6012], ["C", 0.0031, 0.334, 0.6014], ["Si", 0.1666, 0.6661, 0.5581], ["Si", 0.3329, 0.0002, 0.5582], ["Si", 0.1664, 0.1656, 0.5588], ["Si", 0.3323, 0.4988, 0.5585], ["Si", 0.4998, 0.832, 0.5581], ["Si", 0.5001, 0.3338, 0.5584], ["Si", 0.6663, 0.6663, 0.5583], ["Si", 0.8326, 0.9994, 0.5584], ["Si", 0.6667, 0.1663, 0.5583], ["Si", 0.8328, 0.4992, 0.5581], ["Si", 0.9997, 0.8336, 0.5586], ["Si", 0.0013, 0.3338, 0.5586], ["C", 0.1667, 0.5, 0.5442], ["C", 0.3333, 0.8333, 0.5442], ["C", 0.1667, 1.0, 0.5442], ["C", 0.3333, 0.3333, 0.5442], ["C", 0.5, 0.6667, 0.5442], ["C", 0.5, 0.1667, 0.5442], ["C", 0.6667, 0.5, 0.5442], ["C", 0.8333, 0.8333, 0.5442], ["C", 0.6667, 1.0, 0.5442], ["C", 0.8333, 0.3333, 0.5442], ["C", 0.0, 0.6667, 0.5442], ["C", 0.0, 0.1667, 0.5442], ["Si", 0.1667, 0.5, 0.5018], ["Si", 0.3333, 0.8333, 0.5018], ["Si", 0.1667, 1.0, 0.5018], ["Si", 0.3333, 0.3333, 0.5018], ["Si", 0.5, 0.6667, 0.5018], ["Si", 0.5, 0.1667, 0.5018], ["Si", 0.6667, 0.5, 0.5018], ["Si", 0.8333, 0.8333, 0.5018], ["Si", 0.6667, 1.0, 0.5018], ["Si", 0.8333, 0.3333, 0.5018], ["Si", 0.0, 0.6667, 0.5018], ["Si", 0.0, 0.1667, 0.5018], ["C", 0.1667, 0.6667, 0.4876], ["C", 0.3333, 0.0, 0.4876], ["C", 0.1667, 0.1667, 0.4876], ["C", 0.3333, 0.5, 0.4876], ["C", 0.5, 0.8333, 0.4876], ["C", 0.5, 0.3333, 0.4876], ["C", 0.6667, 0.6667, 0.4876], ["C", 0.8333, 0.0, 0.4876], ["C", 0.6667, 0.1667, 0.4876], ["C", 0.8333, 0.5, 0.4876], ["C", 0.0, 0.8333, 0.4876], ["C", 0.0, 0.3333, 0.4876], ["Si", 0.1667, 0.6667, 0.4453], ["Si", 0.3333, 0.0, 0.4453], ["Si", 0.1667, 0.1667, 0.4453], ["Si", 0.3333, 0.5, 0.4453], ["Si", 0.5, 0.8333, 0.4453], ["Si", 0.5, 0.3333, 0.4453], ["Si", 0.6667, 0.6667, 0.4453], ["Si", 0.8333, 0.0, 0.4453], ["Si", 0.6667, 0.1667, 0.4453], ["Si", 0.8333, 0.5, 0.4453], ["Si", 0.0, 0.8333, 0.4453], ["Si", 0.0, 0.3333, 0.4453], ["C", 1.0, 0.5, 0.4313], ["C", 0.1667, 0.8333, 0.4313], ["C", 0.0, 0.0, 0.4313], ["C", 0.1667, 0.3333, 0.4313], ["C", 0.3333, 0.6667, 0.4313], ["C", 0.3333, 0.1667, 0.4313], ["C", 0.5, 0.5, 0.4313], ["C", 0.6667, 0.8333, 0.4313], ["C", 0.5, 1.0, 0.4313], ["C", 0.6667, 0.3333, 0.4313], ["C", 0.8333, 0.6667, 0.4313], ["C", 0.8333, 0.1667, 0.4313], ["Si", 1.0, 0.5, 0.3888], ["Si", 0.1667, 0.8333, 0.3888], ["Si", 0.0, 0.0, 0.3888], ["Si", 0.1667, 0.3333, 0.3888], ["Si", 0.3333, 0.6667, 0.3888], ["Si", 0.3333, 0.1667, 0.3888], ["Si", 0.5, 0.5, 0.3888], ["Si", 0.6667, 0.8333, 0.3888], ["Si", 0.5, 1.0, 0.3888], ["Si", 0.6667, 0.3333, 0.3888], ["Si", 0.8333, 0.6667, 0.3888], ["Si", 0.8333, 0.1667, 0.3888], ["C", 0.1667, 0.6667, 0.3747], ["C", 0.3333, 0.0, 0.3747], ["C", 0.1667, 0.1667, 0.3747], ["C", 0.3333, 0.5, 0.3747], ["C", 0.5, 0.8333, 0.3747], ["C", 0.5, 0.3333, 0.3747], ["C", 0.6667, 0.6667, 0.3747], ["C", 0.8333, 0.0, 0.3747], ["C", 0.6667, 0.1667, 0.3747], ["C", 0.8333, 0.5, 0.3747], ["C", 0.0, 0.8333, 0.3747], ["C", 0.0, 0.3333, 0.3747], ["H", 0.1667, 0.6667, 0.3507], ["H", 0.3333, 0.0, 0.3507], ["H", 0.1667, 0.1667, 0.3507], ["H", 0.3333, 0.5, 0.3507], ["H", 0.5, 0.8333, 0.3507], ["H", 0.5, 0.3333, 0.3507], ["H", 0.6667, 0.6667, 0.3507], ["H", 0.8333, 0.0, 0.3507], ["H", 0.6667, 0.1667, 0.3507], ["H", 0.8333, 0.5, 0.3507], ["H", 0.0, 0.8333, 0.3507], ["H", 0.0, 0.3333, 0.3507], ["Si", 0.0016, 0.5014, 0.9995], ["Si", 0.1699, 0.836, 0.0002], ["Si", 0.0035, 0.9991, 0.999], ["Si", 0.1645, 0.3399, 0.9992], ["Si", 0.3352, 0.6697, 0.001], ["Si", 0.3361, 0.1732, 0.9994], ["Si", 0.4995, 0.5043, 0.9996], ["Si", 0.6664, 0.8343, 0.0019], ["Si", 0.5026, 0.0006, 0.0009], ["Si", 0.6689, 0.3332, 0.9992], ["Si", 0.8272, 0.6684, 0.9978], ["Si", 0.8306, 0.1654, 0.0018], ["C", 0.1678, 0.6688, 0.0138], ["C", 0.3351, 0.0037, 0.0134], ["C", 0.1671, 0.1717, 0.0127], ["C", 0.3325, 0.5016, 0.0139], ["C", 0.5, 0.8343, 0.0154], ["C", 0.5031, 0.3382, 0.0132], ["C", 0.6648, 0.6673, 0.0147], ["C", 0.8365, 0.0003, 0.0142], ["C", 0.6652, 0.1667, 0.0152], ["C", 0.8351, 0.5039, 0.0124], ["C", 0.0003, 0.8312, 0.0132], ["C", 0.9983, 0.3343, 0.0142], ["Si", 0.1664, 0.667, 0.0564], ["Si", 0.3338, 0.0008, 0.0562], ["Si", 0.1664, 0.1679, 0.0557], ["Si", 0.3333, 0.5001, 0.0564], ["Si", 0.4999, 0.8333, 0.0571], ["Si", 0.5008, 0.3345, 0.0559], ["Si", 0.6663, 0.6662, 0.0566], ["Si", 0.8344, 0.9999, 0.0564], ["Si", 0.6658, 0.1664, 0.0568], ["Si", 0.8338, 0.5011, 0.0555], ["Si", 0.9997, 0.8321, 0.0559], ["Si", 0.9997, 0.3333, 0.0565], ["C", 0.1667, 0.5, 0.0705], ["C", 0.3333, 0.8333, 0.0705], ["C", 0.1667, 1.0, 0.0705], ["C", 0.3333, 0.3333, 0.0705], ["C", 0.5, 0.6667, 0.0705], ["C", 0.5, 0.1667, 0.0705], ["C", 0.6667, 0.5, 0.0705], ["C", 0.8333, 0.8333, 0.0705], ["C", 0.6667, 1.0, 0.0705], ["C", 0.8333, 0.3333, 0.0705], ["C", 0.0, 0.6667, 0.0705], ["C", 0.0, 0.1667, 0.0705], ["Si", 0.1667, 0.5, 0.113], ["Si", 0.3333, 0.8333, 0.113], ["Si", 0.1667, 1.0, 0.113], ["Si", 0.3333, 0.3333, 0.113], ["Si", 0.5, 0.6667, 0.113], ["Si", 0.5, 0.1667, 0.113], ["Si", 0.6667, 0.5, 0.113], ["Si", 0.8333, 0.8333, 0.113], ["Si", 0.6667, 1.0, 0.113], ["Si", 0.8333, 0.3333, 0.113], ["Si", 0.0, 0.6667, 0.113], ["Si", 0.0, 0.1667, 0.113], ["C", 0.1667, 0.6667, 0.1271], ["C", 0.3333, 0.0, 0.1271], ["C", 0.1667, 0.1667, 0.1271], ["C", 0.3333, 0.5, 0.1271], ["C", 0.5, 0.8333, 0.1271], ["C", 0.5, 0.3333, 0.1271], ["C", 0.6667, 0.6667, 0.1271], ["C", 0.8333, 0.0, 0.1271], ["C", 0.6667, 0.1667, 0.1271], ["C", 0.8333, 0.5, 0.1271], ["C", 0.0, 0.8333, 0.1271], ["C", 0.0, 0.3333, 0.1271], ["Si", 0.1667, 0.6667, 0.1695], ["Si", 0.3333, 0.0, 0.1695], ["Si", 0.1667, 0.1667, 0.1695], ["Si", 0.3333, 0.5, 0.1695], ["Si", 0.5, 0.8333, 0.1695], ["Si", 0.5, 0.3333, 0.1695], ["Si", 0.6667, 0.6667, 0.1695], ["Si", 0.8333, 0.0, 0.1695], ["Si", 0.6667, 0.1667, 0.1695], ["Si", 0.8333, 0.5, 0.1695], ["Si", 0.0, 0.8333, 0.1695], ["Si", 0.0, 0.3333, 0.1695], ["C", 1.0, 0.5, 0.1834], ["C", 0.1667, 0.8333, 0.1834], ["C", 0.0, 0.0, 0.1834], ["C", 0.1667, 0.3333, 0.1834], ["C", 0.3333, 0.6667, 0.1834], ["C", 0.3333, 0.1667, 0.1834], ["C", 0.5, 0.5, 0.1834], ["C", 0.6667, 0.8333, 0.1834], ["C", 0.5, 1.0, 0.1834], ["C", 0.6667, 0.3333, 0.1834], ["C", 0.8333, 0.6667, 0.1834], ["C", 0.8333, 0.1667, 0.1834], ["Si", 1.0, 0.5, 0.2259], ["Si", 0.1667, 0.8333, 0.2259], ["Si", 0.0, 0.0, 0.2259], ["Si", 0.1667, 0.3333, 0.2259], ["Si", 0.3333, 0.6667, 0.2259], ["Si", 0.3333, 0.1667, 0.2259], ["Si", 0.5, 0.5, 0.2259], ["Si", 0.6667, 0.8333, 0.2259], ["Si", 0.5, 1.0, 0.2259], ["Si", 0.6667, 0.3333, 0.2259], ["Si", 0.8333, 0.6667, 0.2259], ["Si", 0.8333, 0.1667, 0.2259], ["C", 0.1667, 0.6667, 0.2401], ["C", 0.3333, 0.0, 0.2401], ["C", 0.1667, 0.1667, 0.2401], ["C", 0.3333, 0.5, 0.2401], ["C", 0.5, 0.8333, 0.2401], ["C", 0.5, 0.3333, 0.2401], ["C", 0.6667, 0.6667, 0.2401], ["C", 0.8333, 0.0, 0.2401], ["C", 0.6667, 0.1667, 0.2401], ["C", 0.8333, 0.5, 0.2401], ["C", 0.0, 0.8333, 0.2401], ["C", 0.0, 0.3333, 0.2401], ["H", 0.1667, 0.6667, 0.2641], ["H", 0.3333, 0.0, 0.2641], ["H", 0.1667, 0.1667, 0.2641], ["H", 0.3333, 0.5, 0.2641], ["H", 0.5, 0.8333, 0.2641], ["H", 0.5, 0.3333, 0.2641], ["H", 0.6667, 0.6667, 0.2641], ["H", 0.8333, 0.0, 0.2641], ["H", 0.6667, 0.1667, 0.2641], ["H", 0.8333, 0.5, 0.2641], ["H", 0.0, 0.8333, 0.2641], ["H", 0.0, 0.3333, 0.2641], ["O", 0.4074, 0.6581, 0.865], ["O", 0.1909, 0.844, 0.9616], ["O", 0.6754, 0.7177, 0.8439], ["O", 0.8717, 0.6326, 0.8596], ["O", 0.2508, 0.1759, 0.8028], ["O", 0.3484, 0.4848, 0.6994], ["O", 0.1906, 0.0469, 0.9142], ["Al", 0.2793, 0.7363, 0.7839], ["Al", 0.6555, 0.6818, 0.941], ["O", 0.9099, 0.2925, 0.7667], ["Al", 0.0427, 0.3845, 0.8896], ["O", 0.6335, 0.8927, 0.8743], ["Al", 0.3482, 0.5315, 0.9372], ["O", 0.7862, 0.4426, 0.9111], ["O", 0.1751, 0.533, 0.7415], ["O", 0.854, 0.1803, 0.6506], ["Al", 0.5846, 0.4198, 0.8268], ["O", 0.5027, 0.6831, 0.9192], ["O", 0.8739, 0.032, 0.6999], ["Al", 0.7665, 0.6265, 0.7885], ["Al", 0.5693, 0.6986, 0.8107], ["Al", 0.5017, 0.9747, 0.725], ["Al", 0.5074, 0.1884, 0.6789], ["Al", 0.0194, 0.0066, 0.7248], ["O", 0.6623, 0.8184, 0.652], ["O", 0.8117, 0.1552, 0.9657], ["O", 0.6644, 0.3519, 0.8572], ["Al", 0.094, 0.4214, 0.774], ["O", 0.9573, 0.3238, 0.9253], ["O", 0.1537, 0.6797, 0.7042], ["O", 0.6683, 0.3348, 0.6523], ["O", 0.6717, 0.7025, 0.6999], ["O", 0.0143, 0.2917, 0.7073], ["O", 0.172, 0.8225, 0.6505], ["Al", 0.6082, 0.9362, 0.7749], ["Al", 0.6163, 0.1772, 0.8324], ["Al", 0.3482, 0.8353, 0.9453], ["Al", 0.8653, 0.78, 0.8439], ["Al", 0.117, 0.9971, 0.8779], ["O", 0.1958, 0.1809, 0.8643], ["O", 0.1851, 0.3279, 0.7624], ["O", 0.0199, 0.7769, 0.9098], ["B", 0.1467, 0.6418, 0.7323], ["O", 0.2718, 0.7701, 0.8489], ["O", 0.4868, 0.2398, 0.9059], ["Al", 0.0477, 0.813, 0.7749], ["Al", 0.1947, 0.3783, 0.723], ["O", 0.4943, 0.5266, 0.9625], ["Al", 0.8687, 0.1565, 0.7328], ["O", 0.8028, 0.6776, 0.9618], ["O", 0.6764, 0.1275, 0.9176], ["O", 0.6529, 0.067, 0.8038], ["O", 0.5025, 0.9768, 0.9638], ["Al", 0.4455, 0.8496, 0.8711], ["Al", 0.5033, 0.6577, 0.6805], ["Al", 0.1047, 0.1432, 0.7785], ["O", 0.4949, 0.2331, 0.8134], ["O", 0.4281, 0.8629, 0.7595], ["O", 0.0179, 0.9851, 0.9633], ["O", 0.1543, 0.9091, 0.8504], ["B", 0.0769, 0.4279, 0.9435], ["O", 0.4834, 0.5038, 0.6523], ["O", 0.1428, 0.5433, 0.8041], ["O", 0.9966, 0.5203, 0.6517], ["Al", 0.8098, 0.6679, 0.7171], ["O", 0.6658, 0.6046, 0.9028], ["Al", 0.5789, 0.6937, 0.8812], ["O", 0.4856, 0.9812, 0.6493], ["O", 0.9192, 0.7845, 0.8061], ["O", 0.3345, 0.6776, 0.9634], ["Al", 0.9302, 0.6056, 0.8951], ["O", 0.1317, 0.7133, 0.7569], ["Al", 0.8429, 0.1956, 0.8006], ["O", 0.6788, 0.0494, 0.7426], ["Al", 0.6248, 0.4225, 0.8916], ["Al", 0.8234, 0.5004, 0.6674], ["Al", 0.3529, 0.3434, 0.6754], ["O", 0.9497, 0.074, 0.7535], ["O", 0.5126, 0.0471, 0.8607], ["O", 0.1691, 0.3796, 0.9621], ["O", 0.5027, 0.8512, 0.6937], ["O", 0.5752, 0.5419, 0.7985], ["O", 0.3945, 0.899, 0.9078], ["Al", 0.0773, 0.8981, 0.9393], ["Al", 0.8196, 0.8635, 0.6785], ["O", 0.3189, 0.6558, 0.6519], ["Al", 0.349, 0.1731, 0.727], ["O", 0.9957, 0.1707, 0.8099], ["O", 0.9451, 0.8425, 0.704], ["O", 0.2031, 0.8345, 0.8038], ["O", 0.0147, 0.4947, 0.9626], ["Al", 0.7842, 0.3029, 0.9364], ["O", 0.4895, 0.4368, 0.8594], ["O", 0.6745, 0.8255, 0.7844], ["O", 0.9412, 0.1937, 0.8741], ["O", 0.7704, 0.4908, 0.8098], ["O", 0.8251, 0.6532, 0.6506], ["O", 0.3414, 0.1824, 0.9635], ["O", 0.115, 0.9844, 0.7574], ["O", 0.617, 0.1044, 0.6901], ["O", 0.9721, 0.9989, 0.6522], ["Al", 0.3172, 0.3651, 0.8735], ["O", 0.8121, 0.5173, 0.7045], ["O", 0.4152, 0.2121, 0.7629], ["O", 0.9339, 0.9444, 0.8653], ["O", 0.192, 0.1819, 0.7123], ["O", 0.4014, 0.6957, 0.8073], ["O", 0.3617, 0.1866, 0.6523], ["O", 0.6774, 0.3229, 0.9636], ["Al", 0.7064, 0.0014, 0.9431], ["O", 0.6604, 0.8349, 0.9651], ["Al", 0.8184, 0.0064, 0.8841], ["Al", 0.8526, 0.4629, 0.8428], ["Al", 0.3333, 0.2169, 0.9269], ["B", 0.3805, 0.2014, 0.7921], ["O", 0.3888, 0.0446, 0.7119], ["Al", 0.9857, 0.1775, 0.6736], ["Al", 0.1706, 0.6747, 0.6667], ["O", 0.9948, 0.5015, 0.8715], ["O", 0.8207, 0.2894, 0.8297], ["B", 0.5474, 0.9728, 0.6757], ["O", 0.3278, 0.3713, 0.9131], ["O", 0.8052, 0.9499, 0.9201], ["O", 0.1683, 0.3028, 0.6539], ["O", 0.4685, 0.3076, 0.7], ["Al", 0.5177, 0.0922, 0.8994], ["Al", 0.0646, 0.2084, 0.8462], ["O", 0.1816, 0.5121, 0.9188], ["Al", 0.265, 0.5978, 0.8375], ["O", 0.8607, 0.6858, 0.7552], ["O", 0.184, 0.4078, 0.8562], ["B", 0.2087, 0.8419, 0.8348]]}, "definitions": "The barrier for holes is the channel's valence edge less the insulator's, and that for electrons is the insulator's conduction edge less the channel's. By our own rule, the glass's valence edge passes over one filled level for every 20 anions, which in oxides usually puts it 0.2 to 0.7 eV under the highest, and with nitrogen can put it further. Its conduction edge passes over up to as many empty levels that are spread over fewer than ten atoms.", "run_times": ["r²SCAN and HSE06 on the channel's crystal (8 atoms): 8 s on 16 vCPUs (Intel Xeon).", "melt, quench and vibrations of the glass with PET-MAD, 6 runs (125 atoms): 1,231 to 2,042 s each on 4 vCPUs (AMD EPYC, Intel Xeon).", "r²SCAN relaxation of the glass in the DFT code, 6 runs (125 atoms): 107 to 1,003 s each on 16 vCPUs (AMD EPYC, Intel Xeon).", "levels of the glass in the DFT code, once with HSE06 and twice with dielectric-dependent PBE0, 6 runs (125 atoms): 132 to 288 s each on 16 vCPUs (AMD EPYC, Intel Xeon).", "melt and quench of the insulator on the channel with PET-MAD, 10 runs (300 atoms): 664 to 3,143 s each on 16 vCPUs (AMD EPYC, Intel Xeon).", "r²SCAN relaxation of the stack in the DFT code, 10 runs (396 atoms): 184 to 612 s each on 16 vCPUs (Intel Xeon)."]}